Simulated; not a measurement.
{"formula": "BaYb2CuO5", "space_group": "Pnma", "property": "the elastic constants, and the bulk, shear and Young's moduli", "method": {"name": "small strains, starting from the crystal as relaxed in LDA", "program": "our DFT code", "run_in": "LDA", "as_run": ["Our DFT code strained the relaxed crystal, in LDA."], "in_general": "The cell is strained slightly along each independent direction, its atoms are relaxed, and the elastic constants are read from the stresses, in the ground state's own method and magnetic order. The moduli are Hill's means for a dense polycrystal at 0 K. They say how a perfect crystal gives at first, and nothing of when it yields or breaks. Our DFT code, VASP or ABINIT gives the forces and stresses, and our own scripts fit the constants to them. Outside our DFT code they also relax the atoms, and they correct VASP's stress for its cutoff.", "caveats": ["The ground state's runs didn't search the filling of the open d or f shell, so a state of lower energy, perhaps with a gap, may have been missed."]}, "notes": ["Our DFT code strained the relaxed crystal, in LDA."], "caution": "Some of these results are doubtful; see the notes after them.", "values": {"bulk_modulus_in_GPa": null, "shear_modulus_in_GPa": null, "Young's_modulus_in_GPa": null}, "structure": {"cell": {"a": 11.807, "b": 5.487, "c": 6.971}, "sites": [["Ba", "4c", 0.0969, 0.25, 0.0677], ["Yb", "4c", 0.2111, 0.25, 0.6137], ["Yb", "4c", 0.4256, 0.25, 0.8936], ["Cu", "4c", 0.3396, 0.25, 0.2824], ["O", "4c", 0.3994, 0.25, 0.5792], ["O", "8d", 0.0663, 0.5092, 0.668], ["O", "8d", 0.229, 0.0055, 0.3542]], "relaxed_in": "LDA", "starting_structure": "a measured one from the Crystallography Open Database"}, "notes_on_the_results": {"notes": ["Stiffness: no reliable result. A strained cell lies 4.3 meV per atom higher than it would if its stress were linear in the strain, so the stresses give no reliable elastic constants. That can happen where a strain lets an open shell's orbitals or spins settle into another state, or where the crystal is near an instability.", "A linear fit to the stresses all the same gives, in GPa, C₁₁ = 251, C₁₂ = 93.1, C₁₃ = 100, C₂₂ = 304, C₂₃ = 81.0, C₃₃ = 195, C₄₄ = 64.9, C₅₅ = 82.5, C₆₆ = 59.1 (atoms relaxed under strains of about 2%, x along a and y in the plane of a and b). Hill's mean of those gives a bulk modulus of 142 GPa and a shear modulus of 71.5 GPa. These numbers may be far off, and don't count as results."]}, "run_times": {"this_calculation": ["Our DFT code, LDA relaxation in a fixed cell for the elastic constants, with its SCF unconverged, 2 runs (36 atoms, 315 k-points, spin-polarised): 16 to 22 min each on 16 vCPUs.", "Our DFT code, LDA relaxation in a fixed cell for the elastic constants, 7 runs (36 atoms, 315 k-points, spin-polarised): from 14 min (4 steps) to 58 min (6 steps) on 16 vCPUs, summing to 3.9 h.", "Our DFT code, LDA single point for the elastic constants (36 atoms, 315 k-points, spin-polarised): 14 min on 16 vCPUs (Intel Xeon).", "Together these used 76 vCPU-hours."]}}